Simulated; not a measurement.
{"formula": "Ba4Bi2O", "space_group": "I4mm", "property": "self-trapping of a carrier as a small polaron", "of": {"carrier": "hole"}, "method": {"name": "r²SCAN+rVV10 supercell at one k-point, searched from several distortions in PBEsol, with the carrier's self-interaction avoided by taking its energy from an orbital of the distorted, neutral cell and its forces from a run with a twentieth of it", "program": "VASP 6.6.1, with our DFT code for the permittivities", "known_error": "In 34 cases in oxides and halides, of which only three were free holes, it agreed with measurement on whether a carrier traps itself."}, "notes": ["A starting distortion around a single atom was calculated for Bi and O, and for no other element.", "Only a few of the crystal's bonds and sites were distorted, so a trap elsewhere isn't ruled out.", "The values leave out spin–orbit coupling.", "The remaining notes are on the crystal's structure and ground state.", "The ground state's two gaps alone don't show whether spin–orbit coupling has inverted the bands.", "Without spin–orbit coupling, the gap in r²SCAN+rVV10 of a compound of Pb, Bi or Po can be far wider than the real one, as it is in PbTe and Bi₂Te₃.", "With spin–orbit coupling a gap in r²SCAN+rVV10 is usually too narrow, unless the bands are inverted, so it needn't be nearer the real one than the gap without."], "values": {"trapping_energy_eV": 0.0}, "structure": {"cell": {"a": 5.26, "c": 18.766}, "sites": [["Ba", "2a", 0, 0, 0], ["Ba", "2a", 0, 0, 0.3436], ["Ba", "4b", 0, 0.5, 0.1632], ["Bi", "2a", 0, 0, 0.5276], ["Bi", "2a", 0, 0, 0.8023], ["O", "2a", 0, 0, 0.144]], "relaxed_in": "r²SCAN+rVV10", "starting_structure": "a calculated one from the Materials Project"}, "ground_state": {"method": "r²SCAN+rVV10", "program": "our DFT code", "energy_above_hull_meV_per_atom": 0, "magnetic_order": "none"}, "notes_on_the_results": {"notes": ["The supercell has 56 atoms, and its images lie 10.5 Å apart. In that cell, at one mean-value k-point, away from Γ, VASP relaxed three starting distortions with PBEsol, in which none bound the hole, and then the likeliest of them with r²SCAN+rVV10. In r²SCAN+rVV10, at that k-point, the undistorted cell's highest filled orbital is 83% on Bi and 14% on Ba, counting only what lies within spheres about the atoms.", "No self-trapped hole was found. From the likeliest starting structure it spread too far to count as localised in both functionals, even when the forces that it exerts on the atoms were artificially increased. So the trapping energy is given as 0. A large polaron, wider than the cell, isn't ruled out."]}, "run_times": {"this_property": ["Our DFT code, r²SCAN single point, 2 runs (7 atoms): 6 s (36 k-points) and 18 s (147 k-points) on 4 vCPUs (Intel Xeon).", "Our DFT code, r²SCAN single point with band energies, 2 runs (7 atoms, 100 k-points): 8 s (bands at 3 k-points) and 15 s (bands at 59 k-points) on 4 vCPUs.", "Our DFT code, r²SCAN DFPT Γ-point phonons, permittivity and Born charges with their ground state (7 atoms, 100 k-points, 600-point k-mesh for the density and further k-points of its own for the field's response): 52 s on 16 vCPUs (AMD EPYC).", "pydefect, finite-size charge corrections, 3 runs: 2 to 3 s each on 4 vCPUs, summing to 7 s."]}}